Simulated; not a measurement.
{"formula": "NiCu", "space_group": "P-6m2", "property": "magnetic ordering temperature, exchange couplings and magnons", "method": {"name": "r²SCAN linear response, with a classical Monte Carlo", "program": "The DFT code and UppASD 6.0.2"}, "notes": ["The spins are turned slightly, with all the electrons free to relax, and the energy is mapped on E = −Σ J e·e over pairs of unit vectors, so a positive J favours parallel spins.", "The Curie–Weiss temperature is much rougher than an ordering temperature, and can have the wrong sign where couplings compete.", "A coupling's neighbours are the number of such pairs that an atom of its first site has, on average."], "caution": "Some of these results are doubtful; see the notes after them.", "structure": {"cell": {"a": 2.474, "c": 4.112}, "sites": [["Ni", "1a", 0, 0, 0], ["Cu", "1d", "1/3", "2/3", 0.5]], "relaxed_in": "r²SCAN", "starting_structure": "a calculated one from the Alexandria database"}, "values": {"neel_temperature_K": 176, "mean_field_temperature_K": 224, "curie_weiss_temperature_K": 190, "model_keeps_the_order": true, "magnon_bandwidth_meV": 434, "fastest_magnon_speed_km_per_s": 38, "mean_spins_with_what_they_induce_μB": {"Ni": 0.39}, "chief_couplings": [{"pair": "Ni–Ni", "distance_Å": 2.47, "neighbours": 6, "spins": "parallel", "J_meV": 6.79}, {"pair": "Ni–Ni", "distance_Å": 4.11, "neighbours": 2, "spins": "opposed", "J_meV": -0.38}, {"pair": "Ni–Ni", "distance_Å": 4.29, "neighbours": 6, "spins": "parallel", "J_meV": 2.4}, {"pair": "Ni–Ni", "distance_Å": 4.8, "neighbours": 12, "spins": "opposed", "J_meV": -0.45}, {"pair": "Ni–Ni", "distance_Å": 4.95, "neighbours": 6, "spins": "parallel", "J_meV": -1.69}, {"pair": "Ni–Ni", "distance_Å": 5.94, "neighbours": 12, "spins": "opposed", "J_meV": 0.21}, {"pair": "Ni–Ni", "distance_Å": 6.55, "neighbours": 12, "spins": "parallel", "J_meV": 0.66}, {"pair": "Ni–Ni", "distance_Å": 7.42, "neighbours": 6, "spins": "parallel", "J_meV": -0.53}]}, "ground_state": {"method": "r²SCAN", "program": "dft", "energy_above_hull_meV_per_atom": 56, "magnetic_order": "antiferromagnetic", "kind_of_order_is_decided_in_this_method": false}, "notes_on_the_results": {"notes": ["In this calculation it is a metal.", "All of one atom's couplings add up to: Ni +58.0 meV. In such a sum each counts as positive where it favours this order. The model fades them out between 12 and 24 Å, and each sum is of the faded ones, though the chief couplings are given whole. In the model, parallel spins lie 4.4 meV per spin above this order, with the structure held.", "In the model this order is stable against every small turn, so no spiral, canting or other order lies lower. But the DFT code, with all the couplings that its k-mesh gives and none faded out, warned that the order is unstable. So it is doubtful that the order holds, though the model keeps it.", "Moments this small change their size as they turn, which the model leaves out, so the temperatures may be wrong by a factor of two or more. Couplings that oppose this order cancel 37% of those that favour it. The Monte Carlo's figure is sensitive to errors in that share.", "The magnons are from linear spin-wave theory without anisotropy. The long waves' speed in the slowest direction couldn't be settled. The higher magnons would be broadened by the electrons' spin flips. The model holds these small moments at a fixed size, so its magnons may be far off.", "The response is on a k-mesh of 2,400 points, with a smearing of 0.1 eV.", "A metal's distant couplings converge slowly. In our test on 142 metals of up to 16 atoms, by the force theorem, a k-mesh 1.5 times as fine, with the couplings faded out by 36 Å, changed the mean-field temperature by a median 1%. It changed those stiffnesses and magnon speeds that we would give as values by a median 3%, and one in ten by over 14%, and it reversed the order's stability against small turns in 9 of the metals.", "The remaining notes are on the crystal's structure and ground state.", "Another structure of this formula, one from the Materials Project in space group R-3m, lies 17 meV per atom below the crystal.", "The magnetic order is undecided, since the lowest states are too close to rank with confidence. DFT often gives a metal weak moments that the real one lacks, so this one's may not be real."]}, "run_times": {"this_property": ["r²SCAN single point (4 atoms, 484 k-points, spin-polarised, light settings): 8 s on 4 vCPUs (AMD EPYC).", "r²SCAN single point with exchange couplings (4 atoms, 2,400 k-points, spin-polarised): 19 min on 4 vCPUs (Intel Xeon).", "UppASD, classical Heisenberg Monte Carlo temperature scan with the model's ground state and spin waves (2 spins and 2,686 couplings per cell, supercells of some thousands of spins): 12 min on 4 vCPUs (AMD EPYC).", "Together these used 2.1 vCPU-hours."]}}